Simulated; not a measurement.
{"material": "amorphous Al₄₄Ti₃₃Si₁₇La₆ oxide", "nominal_atomic_percent": {"Al": 16.0, "La": 2.18, "O": 63.64, "Si": 6.18, "Ti": 12.0}, "how_its_cells_were_made": "The learned potential PET-MAD-S 1.6 cooled 6 melts of about 100 atoms (starting temperature 3000 to 3700 K) at 67 to 81 K/ps, with its pressure corrected to DFT's, to 45% of their starting temperature, and then to 300 K in a few ps. VASP, in r²SCAN+rVV10 without spin, then relaxed each glass's atoms and volume at 0 K. Springs kept the hot anions from pairing. So fast a quench leaves more disorder than a real glass has, and the composition may really crystallise or unmix.", "cell": "Number 1 of 6. One cell's values scatter about the glass's.", "atoms_in_the_cell": {"Al": 16, "La": 2, "O": 63, "Si": 6, "Ti": 12}, "structure": {"method": "A learned potential's quench, last relaxed in r²SCAN+rVV10 by our DFT code.", "cubic_cell_side_angstrom": 10.441, "positions_angstrom": {"Al": [[6.55, 6.31, 0.26], [5.86, 0.43, 3.76], [3.74, 1.81, 7.67], [0.8, 3.79, 6.13], [0.58, 9.37, 5.1], [5.45, 8.51, 5.9], [3.71, 4.66, 6.27], [1.04, 8.39, 9.58], [5.41, 9.57, 8.94], [2.39, 1.67, 5.25], [3.13, 0.43, 9.94], [2.4, 7.14, 1.56], [5.89, 5.77, 2.64], [8.24, 3.88, 0.84], [0.88, 2.69, 8.76], [0.17, 0.67, 0.16]], "La": [[8.06, 8.48, 3.59], [9.42, 1.82, 3.77]], "O": [[1.57, 10.0, 9.99], [5.18, 4.06, 5.38], [6.4, 2.01, 10.23], [5.82, 7.28, 1.59], [7.91, 3.58, 4.64], [9.92, 5.99, 8.76], [1.89, 0.13, 4.32], [3.16, 2.91, 4.08], [9.69, 4.81, 1.14], [0.54, 4.55, 4.49], [7.37, 7.09, 9.34], [6.31, 7.03, 6.4], [0.68, 2.49, 0.09], [7.03, 5.05, 1.41], [1.51, 5.88, 2.39], [1.45, 7.78, 4.64], [2.56, 8.93, 1.81], [3.68, 7.31, 3.06], [3.8, 8.07, 5.7], [3.01, 5.63, 4.89], [3.34, 6.47, 0.24], [10.18, 3.49, 7.59], [1.74, 4.62, 8.92], [6.93, 4.67, 7.47], [4.64, 4.58, 2.87], [1.35, 3.11, 2.42], [4.96, 7.95, 8.56], [0.82, 7.48, 0.62], [8.4, 2.26, 1.53], [2.5, 3.4, 6.54], [9.6, 6.61, 3.45], [2.36, 1.78, 8.77], [4.42, 9.57, 0.27], [3.8, 1.14, 6.08], [5.64, 2.14, 3.46], [9.72, 9.99, 4.06], [9.61, 8.05, 5.67], [10.24, 1.09, 8.78], [8.63, 7.65, 1.14], [5.52, 5.26, 9.7], [0.66, 2.16, 5.39], [6.83, 10.38, 2.25], [8.11, 3.89, 9.51], [9.04, 10.31, 0.42], [1.76, 7.32, 8.46], [4.38, 0.49, 8.71], [2.91, 1.36, 1.06], [0.61, 0.57, 1.91], [7.2, 0.71, 5.01], [0.76, 9.97, 6.76], [6.83, 6.12, 4.03], [4.25, 10.39, 2.93], [0.97, 5.63, 6.62], [8.87, 5.51, 6.17], [6.08, 9.77, 7.05], [5.9, 9.07, 4.29], [9.87, 8.9, 8.82], [6.95, 9.73, 9.82], [4.02, 5.64, 7.67], [3.1, 3.83, 0.5], [6.85, 1.87, 7.46], [8.59, 10.41, 7.07], [4.61, 3.22, 8.33]], "Si": [[10.02, 10.26, 7.78], [4.75, 3.34, 3.92], [1.04, 5.93, 8.22], [7.15, 0.51, 6.61], [3.02, 7.27, 4.6], [2.03, 2.76, 1.0]], "Ti": [[6.36, 3.09, 8.71], [4.57, 8.89, 1.96], [1.98, 4.48, 3.47], [5.7, 6.47, 8.0], [2.24, 0.12, 2.53], [10.24, 6.51, 5.24], [7.42, 0.83, 0.76], [8.82, 4.77, 7.98], [3.6, 5.05, 9.66], [8.37, 8.58, 10.0], [10.06, 6.41, 1.68], [7.15, 4.9, 5.41]]}}, "density": {"method": "The volume that VASP's r²SCAN+rVV10 gave after the learned potential's quench.", "known_error": "It was 4% from the measured density (root mean square) in 45 oxide glasses and dense films.", "g_per_cm3": 3.59}, "thermal_conductivity": {"method": "Calculated by the harmonic theory of Allen and Feldman, in r²SCAN+rVV10 without spin, by our plane-wave PAW DFT code. That relaxed the cell's atoms again at its volume, to 0.003 eV/Å, and found its force constants by perturbation theory, at 500 eV and Γ. They were interpolated to 4×4×4 wavevectors, with the long-ranged forces of the Born charges. A mode's diffusivity sums its couplings to the others by the heat flux, and we gave that sum's delta function a Gaussian's standard deviation of 1.4 meV, which is four spacings of the lower half of the modes. The modes have Bose–Einstein statistics, and the structure is frozen at every temperature. Anharmonicity, the long free paths of sound waves, any electrons' heat and a film's interfaces are left out.", "known_error": "It usually reads low, and it failed its check on films. For about 55 bulk oxide glasses at room temperature, it gave a median 0.8 of the measured value, and 0.65 to 1.1 for eight in ten. About a quarter of those were measured as diffusivities, which we multiplied by our own heat capacities. For 19 oxide and nitride films the median was 0.8 too, but that range was 0.5 to 1.6, and it predicted the changes between one laboratory's films no better than assuming none. In–Zn and In–Ga–Zn oxides read 0.45 to 0.75, and no oxide of Hf or Zr could be checked. Other temperatures are nearly unchecked, and the cold values can be much lower still, as Si₃N₄'s was at 100 K.", "at_300_k_w_per_m_k": 1.12, "along_x_y_and_z_at_300_k_w_per_m_k": [1.01, 1.17, 1.18], "by_temperature_w_per_m_k": {"100 K": 0.479, "150 K": 0.719, "200 K": 0.896, "250 K": 1.02, "300 K": 1.12, "400 K": 1.24, "500 K": 1.31, "600 K": 1.36}}, "dielectric_response": {"method": "Perturbation theory in r²SCAN+rVV10 by our DFT code, on a shifted 2×2×2 mesh, with the ions' part from the harmonic modes at Γ. One soft mode can dominate that part in a cell.", "known_error": "These weren't themselves checked against measurements. In 356 oxide cells both constants were a median 2% above those of a method in VASP, whose static constant erred by about 25% against measured oxides. That one was 1.6 to 1.8 times too high for five of nine films with much La or Zr, and only 0.4 to 0.6 of the four highest measured constants, those of Nb₂O₅, SrTa₂O₆, LaLuO₃ and a bismuth borate.", "electronic_dielectric_constant": 3.62, "static_dielectric_constant": 14.5, "mean_born_charges_e": {"Al": 3.04, "La": 4.23, "O": -2.07, "Si": 3.46, "Ti": 4.37}}, "run_times": ["r²SCAN+rVV10 relaxation, perturbation theory with a field and Allen–Feldman sums in our DFT code (99 atoms): 421 s on 16 vCPUs (AMD EPYC)."]}